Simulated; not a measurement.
{"formula": "LaZr2Ga2", "space_group": "I4/mmm", "property": "Bader charges", "method": {"name": "r²SCAN, with Bader's analysis of the density", "program": "our DFT code", "known_error": "In our tests on over 100 crystals, our DFT code's and VASP's mean charges of an element differed by 0.01 e in the median, and by about 0.3 e at most, in perchlorates, where our DFT code's match a calculation with all the electrons."}, "notes": ["A Bader charge is not an oxidation state: in a salt it's usually smaller, and in an alloy it also counts how the atoms share the space.", "Our own script averages the atoms' charges, and gives any maximum of the density on a bond between two like atoms of a non-metal or metalloid to those atoms.", "Electrons between the atoms, as in an electride, count as an atom's unless the density has a maximum there.", "The remaining notes are on the crystal's structure and ground state.", "r²SCAN can give a metal moments that are too large, or that the real one lacks, and can choose the wrong order."], "caution": "The crystal's structure or ground state is in some doubt; see the notes after the results.", "structure": {"cell": {"a": 4.37, "c": 12.563}, "sites": [["La", "2a", 0, 0, 0], ["Zr", "4d", 0, 0.5, 0.25], ["Ga", "4e", 0, 0, 0.3987]], "relaxed_in": "r²SCAN", "starting_structure": "a calculated one from the Alexandria database"}, "values": {"mean_charges_e": {"La": 1.43, "Zr": 0.76, "Ga": -1.48}, "mean_basin_volumes_Å3": {"La": 24.2, "Zr": 20.7, "Ga": 27.2}}, "ground_state": {"method": "r²SCAN", "program": "our DFT code", "energy_above_hull_meV_per_atom": 114, "magnetic_order": "ferromagnetic", "kind_of_order_is_decided_in_this_method": false}, "notes_on_the_results": {"notes": ["The remaining notes are on the crystal's structure and ground state.", "The magnetic order is undecided, since the lowest states are too close to rank with confidence."]}, "run_times": {"this_property": ["Our DFT code, r²SCAN single point with Bader charges (5 atoms, 1,024 k-points, spin-polarised): 55 s on 4 vCPUs (AMD EPYC)."]}}